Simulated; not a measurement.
{"formula": "Al2SiTe", "space_group": "I-42d", "property": "point defect", "of": {"defect": "Si on Te's site"}, "method": {"name": "DD-RSH-CAM supercell at one k-point, with the atoms held where r²SCAN+rVV10 left them after a search in PBEsol, and corrected for its size", "program": "VASP 6.6.1, with our DFT code for the band gap and the permittivities, and pydefect 0.10.1 for the correction"}, "notes": ["Charges from +2 to −2 were calculated, in a supercell of 48 atoms whose images lie 11.1 Å apart. There, at one mean-value k-point, away from Γ, VASP relaxed 14 defect structures with PBEsol, and then, with r²SCAN+rVV10, the best at each charge that the defect held. A relaxation stops, often at its first step in the second functional, once it is predicted to gain under 4 meV more in the first or 8 meV in the second, and that gain is counted. One that runs out of steps may have up to 50 meV left. The size correction (after Kumagai and Oba) uses a static permittivity of 11.5 to 12.1 by axis.", "VASP then ran DD-RSH-CAM on four of the defect's structures and on the perfect cell, with the atoms held. Those are the states that were stable in r²SCAN or might become so, and the hybrid hasn't tested any other charge. The valence-band top is the perfect cell's highest level, moved by r²SCAN's step from its k-point to the true top, and the gap of 1.6 eV is DD-RSH-CAM's by our DFT code. These values leave out spin–orbit coupling, which narrows the ground state's gap by 0.12 eV. DD-RSH-CAM's share of exact exchange falls from 100% at short range to 10% at long range, which is the inverse of the crystal's electronic permittivity, and is half way between at 0.4 Å.", "Only the nearest neighbours are listed, so longer bonds may be left out.", "The remaining notes are on the crystal's structure and ground state.", "The gap in r²SCAN+rVV10 is typically 20 to 30% too narrow, by our tests.", "With spin–orbit coupling a gap in r²SCAN+rVV10 is usually too narrow, so it needn't be nearer the real one than the gap without."], "caution": "Some of these results are doubtful; see the notes after them.", "structure": {"cell": {"a": 5.941, "c": 11.883}, "sites": [["Al", "8d", 0.2047, 0.25, 0.125], ["Si", "4a", 0, 0, 0], ["Te", "4b", 0, 0, 0.5]], "relaxed_in": "r²SCAN+rVV10", "starting_structure": "a calculated one from the Alexandria database"}, "values": {"host_band_gap_eV": 1.65, "stable_charges": [0, -1, -2], "transition_levels": [{"charges": "0/-1", "above_valence_band_eV": null, "below_conduction_band_eV": null}, {"charges": "-1/-2", "above_valence_band_eV": null, "below_conduction_band_eV": null}]}, "ground_state": {"method": "r²SCAN+rVV10", "program": "our DFT code", "energy_above_hull_meV_per_atom": 41, "magnetic_order": "none"}, "notes_on_the_results": {"notes": ["A carrier is widely spread in the hybrid. In so small a cell its exchange with itself and the size correction then make its level too deep, so that isn't settled. In our tests such acceptors came out 0.15 to 0.35 eV deeper than measured.", "As the Fermi level rises through the gap, the defect's charge goes from 0 to −1, then −2. (0/−1) isn't settled, and came out 0.30 eV above the valence-band top and 1.35 eV below the conduction-band bottom. (−1/−2) isn't settled, and came out 0.68 eV above the valence-band top and 0.97 eV below the conduction-band bottom. No positive state was found to be stable in the gap (though the crossing (+1/0) lies only 0.04 eV inside the valence band).", "Counting from the valence-band top, the study from r²SCAN+rVV10's energies, in HSE06's gap of 1.6 eV, has (0/−1) at 0.10 eV; (−1/−2) at 0.45 eV. That puts (0/−1) 1.48 eV and (−1/−2) 1.13 eV below HSE06's conduction-band bottom.", "At a charge of −2, it has 4 Al at 2.44 Å, where Te had 4 Al at 2.74 Å. At a charge of −1, with one unpaired electron and 41% of the atoms' spin on three Si, it has 4 Al at 2.45 to 2.49 Å, where Te had 4 Al at 2.74 Å. At a charge of 0, it has 4 Al at 2.44 to 2.53 Å, where Te had 4 Al at 2.74 Å.", "At a charge of 0 and −1 a carrier has a wide orbital, which in so small a cell gains up to 0.18 eV too much by exchange with itself, so it may be bound that much less.", "In r²SCAN another spin lay about as low at a charge of 0. The hybrid wasn't run with that spin, so such a charge may be more stable than it seems here."], "on_the_method": {"known_error": "This sort of defect wasn't checked systematically, but donors' levels deeper than 0.1 eV were 0.4 eV from measured ones on average, and anion vacancies' 0.2 eV."}}, "run_times": {"this_property": ["Our DFT code, r²SCAN DFPT permittivity and Born charges with their ground state (8 atoms, 147 k-points, 8×8×8 k-mesh for the density and further k-points of its own for the field's response): 3.1 min on 4 vCPUs (AMD EPYC 7R32).", "Our DFT code, RPA@r²SCAN dielectric matrix at one q-point with its ground state (8 atoms, 4 k-points, 875 empty bands, 150 eV screening cutoff): 17 s on 16 vCPUs (AMD EPYC).", "Our DFT code, DD-RSH-CAM single point (8 atoms, 75 k-points): 36 s on 16 vCPUs (AMD EPYC).", "Our DFT code, DD-RSH-CAM's screened stand-in single point with band energies (8 atoms, 75 k-points, bands at 3 k-points): 67 s on 16 vCPUs (AMD EPYC).", "Our DFT code, r²SCAN single point, 2 runs (8 atoms): 4 s (75 k-points) and 9 s (200 k-points) on 4 vCPUs.", "Our DFT code, r²SCAN single point with band energies, 3 runs (8 atoms, 75 k-points): from 5 s (bands at 6 k-points) to 8 s (bands at 22 k-points) on 4 vCPUs, summing to 20 s.", "Our DFT code, HSE06 single point with band energies (8 atoms, 75 k-points, bands at 3 k-points): 58 s on 16 vCPUs (AMD EPYC).", "Our DFT code, r²SCAN single point with band energies (8 atoms, 5×5×5 k-mesh, bands at 4 k-points): 7 s on 4 vCPUs (AMD EPYC).", "Our DFT code, r²SCAN DFPT Γ-point phonons, permittivity and Born charges with their ground state (8 atoms, 147 k-points, 8×8×8 k-mesh for the density and further k-points of its own for the field's response): 28 s on 16 vCPUs (AMD EPYC).", "pydefect, finite-size charge corrections, 17 runs: 2 to 3 s each on 4 vCPUs, summing to 39 s.", "Its runs, timed or not, include those on the perfect crystal, and the semilocal search for the defect's structures."]}}